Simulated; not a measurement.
{"reaction": "[Ru(SO₄)(H₂O)₅] ⇌ [Ru(SO₄)(OH)(H₂O)₄]⁻ + H⁺", "what": "Loss of a proton from Ru(II) with 1 × sulfate, at a net charge of 0", "ligand": {"name": "sulfate", "as_a_neutral_molecule": "H₂SO₄", "SMILES_without_its_movable_protons,_and_with_its_donors_numbered": "[O-:1]S([O-:2])(=[O:3])=[O:4]"}, "about": "An equilibrium in water at 25 °C and infinite dilution, of the sort that decides what wet etches, cleans and polishes dissolve and keep in solution. A complex here has one central atom, and is given in its lowest form found, with whatever number of bound waters that has. Ions and ligands are crossed to fill series, so many of these species would really precipitate, polymerise or react further, or form too slowly to be seen, and none of that is considered.", "series": ["Loss of a proton from M(II) with 1 × sulfate, at a net charge of 0", "Loss of a proton from Ru(II) with 1 × L, at a net charge of 0", "Loss of a proton from Ru(II) with n × sulfate, at a net charge of +2 − 2n", "Loss of a proton from Ru(II) with 1 × sulfate, at a net charge of q"], "method": {"solvent": "There are two models of the water, both inside a continuum. The fuller one gives each solute 12 explicit outer waters, beyond any that are bound to its centre. The other has no outer waters. The continuum has no hydrogen bonds, and hydrates small or highly charged ions too weakly, so without outer waters a reaction that neutralises charge is often too favourable by many powers of ten.", "structures": "The learned potential OrbMol-v2, with a cheap continuum and corrections from DFT, searched the number of bound waters, the donors, the protons' places, the shape and the conformation. The lowest forms were then relaxed in B3LYP-D4 by PySCF, in C-PCM water with SMD's radii, with def2-SVP on H to F, def2-TZVP on heavier atoms (less the main groups' f functions), and diffuse functions on N, chalcogens and halogens. They were ranked by their free energy in ωB97M-V, the main method, less 8 kJ/mol for each bound water, which is our estimate of its gain from outer waters. The lowest was given outer waters, as were any close second and any likely form with one or two more bound waters, which may last only among outer ones. The lowest of those was then taken, by that method and the potential's vibrations, or by DFT's own where those were in doubt. It's used in every method. The model with no outer waters uses the form from which that cluster was begun, which needn't be its own lowest. Except under its clusters, a species is described below as it is with no outer waters.", "outer_waters": "The learned potential searched about 250 arrangements of the outer waters on that form, and B3LYP-D4 relaxed the whole of the likeliest cluster in which the solute keeps its protons and ligands. Its vibrations are from one-sided differences of DFT's forces, less the potential's estimate of their anharmonic error. A solute X has the chemical potential of X(H₂O)₁₂, less that of (H₂O)₁₂ at a twelfth of the liquid's concentration. One minimum so stands for the liquid's many arrangements. Bound waters may come off as it relaxes, which leaves more than 12 outer ones, and those further ones are subtracted at water's own chemical potential. The solute's conformation isn't searched again among the waters, so it may keep an inner hydrogen bond that they would really open. A free ligand, or an ion with only water's ligands, usually has the mean of two or three independent searches. Any CCSD(T) value with outer waters is ωB97M-V's, plus what CCSD(T) changes in the reaction without them, in which each proton is for this counted as H₃O⁺ less H₂O. There is none if a species has another form among the waters.", "free_energies": "All methods share the terms for nuclear motion: a rigid rotor with B3LYP-D4's unscaled harmonic vibrations, from differences of its forces, with Grimme's free-rotor entropy for modes under about 100 cm⁻¹. Small imaginary wavenumbers, which waters' nearly free turns often give, count as real. The terms include the spin's multiplicity and the symmetry number, which for a complex and its clusters is that of its donors on the nearest ideal polyhedron, halved if it's chiral and its ligand isn't. A linear complex has the whole molecule's, if that is larger. Other forms, conformers and orbital degeneracy aren't counted. Solutes are at 1 mol/L, and water is the pure liquid.", "stand_ins": "So it searched again, with a closed-shell element standing in for the centre, for the forms and outer waters of [Ru(SO₄)(OH)(H₂O)₄]⁻. DFT relaxed both results with the real element, and the second was taken if it was clearly lower or a new form.", "energies": "Final energies are single points by PySCF, in the def2-TZVPD basis with density fitting, in SMD's continuum of water at 25 °C, with SMD18's radii for Br and I and at least 2 Å for each metal. Elements past Kr have def2's scalar-relativistic core potentials, and there is no other relativity, no spin–orbit coupling and no counterpoise correction. The second continuum is C-PCM, with 1.2 times the van der Waals radii (1.32 Å for H, and at least 2.4 Å for metals) and no surface tensions. The values in a vacuum are on the same structures. There most ions with two or more negative charges don't bind their last electrons, which only the basis holds in. CCSD(T) is a composite estimate of its basis limit in a vacuum, with ωB97M-V's solvation energy added: Hartree–Fock in quadruple zeta, MP2's correlation extrapolated from triple and quadruple zeta (both by PySCF), and Psi4's DLPNO-CCSD(T) less its local MP2 in triple zeta, with its normal cut-offs, but for a tight one on pairs and looser ones on triples. The bases are jun-cc-pV(n+d)Z for H, B to F and Al to Cl, cc-pwCVnZ for the d block, and aug-cc-pwCVnZ less its highest diffuse shell for the heavier p block, with core potentials from Cu on. The d block's outer cores and the heavier p block's d shells are correlated, and other cores are frozen. On 14 small reactions of ours, the local approximation was 0.014 eV (0.6% of their mean size) from canonical CCSD(T) on average, and at most 0.04 eV (3%), and bound every complex a little too weakly.", "water": "With outer waters, a water molecule's chemical potential is the step from (H₂O)₁₂ to (H₂O)₁₃, by the means of about 16 searches of each. Without them, it's that of one molecule in the continuum, at 55.34 mol/L.", "protons": "With outer waters, the proton's chemical potential is calculated, as the step from (H₂O)₁₂ to H⁺(H₂O)₁₂. Without them it isn't calculated: its hydration free energy is −1112.5 kJ/mol, which Tissandier and colleagues derived from measurements (as given by Kelly, Cramer and Truhlar, J. Phys. Chem. B 111, 408).", "properties": "Charges, spins and Wiberg's bond orders are of ωB97M-V's orbitals in SMD, in intrinsic atomic orbitals that are built on the free atoms' Hartree–Fock orbitals. The frontier levels are that calculation's too, where the lowest empty one is often a diffuse state, and the dipole is about the centre of mass.", "tests": "Of 464 species that were searched again with twice the starts, 13 came out over 14 kJ/mol lower with outer waters, which is 2.5 powers of ten in a constant, and 13 as much higher. The largest fall was 25 kJ/mol. Of 925 searches of outer waters on ions that had several, 1 ended over 25 kJ/mol above their middle one, or the lower of two. Such a stray is left out, but wouldn't be noticed in a complex with a ligand, which nearly always has only one. In 189 reactions with no outer waters, ωB97M-V/def2-QZVPPD was 2.9 kJ/mol from the main method on average (4.2% of their free energies' mean size). In 189 reactions with no outer waters, ωB97M-V by Psi4 was 0.9 kJ/mol from the main method on average (1.3% of their free energies' mean size).", "runs": "The runs below include those on rival forms, whose warnings needn't apply to the forms that are used."}, "doubts": ["Some of these results are doubtful; see the notes after them."], "results": [{"model": "with 12 outer waters", "equation": "[Ru(SO₄)(H₂O)₅] ⇌ [Ru(SO₄)(OH)(H₂O)₄]⁻ + H⁺", "known_error": "Against 183 pKa values of complexes and oxoacids that were measured, or follow from measured constants, ωB97M-V's values with 12 outer waters were 1.6 powers of ten off on average (26% of their mean size), with a mean error of −0.3. The other methods' average misses were: PBE0-D3(BJ) 2.2, r²SCAN-D4 2.6, CCSD(T) 2.1 (on 81). Between like-charged cases that differ only in the ion or the ligand, the 1548 changes were off by 55% of their measured mean size, and 90% of the 1221 of a power of ten or more had the right sign. Within one oxidation state, the 563 changes were off by 80% of their measured mean size, and 85% of the 362 of a power of ten or more had the right sign. The check of ωB97M-V, whose marks were 2 powers of ten, 50% and 85%, was missed. For the 50 with this case's charges, the mean error was −1.0, with a standard deviation of 2.2. Too few have this ion or this ligand to give an error for those.", "scatter": "Independent searches of one solute's outer waters scatter by about 6 kJ/mol, which here is a standard deviation of about 1.4 in the value.", "pKa": {"ωB97M-V": 9.0, "PBE0-D3(BJ)": 7.6, "r²SCAN-D4": 6.3, "CCSD(T)": 9.5}, "agreement": "The 4 methods agree in sign, and span 3.2, or 36% of ωB97M-V's value. They share the structures and the model of the water, whose errors aren't in that spread."}, {"model": "with no outer waters", "equation": "[Ru(SO₄)(H₂O)₅] ⇌ [Ru(SO₄)(OH)(H₂O)₄]⁻ + H⁺", "known_error": "Against 184 pKa values of complexes and oxoacids that were measured, or follow from measured constants, ωB97M-V's values with no outer waters were 3.7 powers of ten off on average (61% of their mean size), with a mean error of −1.6. The other methods' average misses were: PBE0-D3(BJ) 3.7, r²SCAN-D4 3.6, LC-ωPBE-D3(BJ) 3.8, CCSD(T) 4.3 (on 98). Between like-charged cases that differ only in the ion or the ligand, the 1583 changes were off by 91% of their measured mean size, and 87% of the 1256 of a power of ten or more had the right sign. Within one oxidation state, the 564 changes were off by 118% of their measured mean size, and 85% of the 363 of a power of ten or more had the right sign. The check of ωB97M-V, whose marks were 2 powers of ten, 50% and 85%, was missed. For the 51 with this case's charges, the mean error was −1.4, with a standard deviation of 3.9. Too few have this ion or this ligand to give an error for those.", "pKa": {"ωB97M-V": 11.2, "PBE0-D3(BJ)": 13.9, "r²SCAN-D4": 12.1, "LC-ωPBE-D3(BJ)": 14.3, "CCSD(T)": 13.3}, "agreement": "The 5 methods agree in sign, and span 3.1, or 28% of ωB97M-V's value. They share the structures and the model of the water, whose errors aren't in that spread.", "in_another_continuum": {"ωB97M-V in C-PCM": 12.3}}], "free_energy's_parts_kJ_per_mol": {"ωB97M-V energy in a vacuum": 1362.0, "ωB97M-V SMD solvation": -126.9, "the protons' cited hydration": -1112.5, "B3LYP-D4 nuclear motion, with spin and symmetry": -58.6, "total with no outer waters": 64.0, "ωB97M-V change to the model with outer waters": -12.4, "total with 12 outer waters": 51.6}, "species": [{"species": "[Ru(SO₄)(H₂O)₅]", "spin": "singlet", "spins_tried": ["singlet"], "coordination_number": 6, "shape": "octahedral", "opposite_each_other": ["H₂O and H₂O", "H₂O and H₂O", "H₂O and sulfuryl O of SO₄"], "bonds_to_the_centre": [{"donor": "sulfuryl O of SO₄", "B3LYP-D4_lengths_Å": [2.12], "ωB97M-V_bond_orders": [0.34]}, {"donor": "H₂O", "B3LYP-D4_lengths_Å": [2.136, 2.138, 2.146, 2.146, 2.159], "ωB97M-V_bond_orders": [0.31, 0.31, 0.28, 0.28, 0.27]}], "ωB97M-V_charges_e": {"Ru": 0.91, "SO₄": -1.58, "H₂O, on average": 0.13}, "most_positive_proton": {"on": "O", "ωB97M-V_charge_e": 0.434, "B3LYP-D4_bond_length_Å": 0.972}, "ωB97M-V_levels_eV": {"highest filled": -8.02, "lowest empty": 0.526}, "ωB97M-V_dipole_D": 24.68, "ωB97M-V_SMD_solvation_energy_kJ_per_mol": -296.9, "CCSD_T1_diagnostic": 0.0156, "B3LYP-D4_zero_point_energy_kJ_per_mol": 379.5, "symmetry_number": 4, "searched": {"relaxations by the learned potential": 660, "constitutions ranked by DFT": 36, "forms that DFT began to relax": 7}, "B3LYP-D4_harmonic_wavenumbers_cm⁻¹": "111i 46 53 100 111 114 118 125 134 158 167 181 190 240 261 268 367 372 379 385 392 412 423 452 476 542 555 569 573 602 621 664 671 680 702 707 919 945 975 985 1051 1139 1591 1597 1597 1599 1604 3180 3197 3727 3728 3738 3779 3781 3797 3799 3808", "B3LYP-D4_atoms_Å": "Ru 0.000 0.000 0.000; O 0.293 -1.742 1.172; S -0.564 -2.977 0.936; O -0.371 -3.412 -0.476; O -1.989 -2.598 1.148; O -0.140 -4.016 1.876; O -0.241 1.797 -1.171; O -0.099 -1.146 -1.800; O -2.123 -0.127 0.222; O 0.103 1.132 1.821; O 2.129 0.125 -0.239; H -0.237 -2.085 -1.489; H 0.879 1.714 1.880; H -0.794 2.473 -0.745; H -0.871 -0.928 -2.346; H 2.427 -0.150 -1.123; H -2.276 -1.034 0.613; H 0.597 2.247 -1.370; H 0.163 0.553 2.600; H -2.474 0.507 0.867; H 2.600 -0.462 0.376", "its_clusters_with_outer_waters": [{"hydrogen_bonds_given_to_the_outer_waters": 8, "hydrogen_bonds_taken_from_them": 8, "ωB97M-V_charge_on_them_e": 0.15, "B3LYP-D4_bonds_to_the_centre_Å": {"sulfuryl O of SO₄": [2.115], "H₂O": [2.148, 2.152, 2.157, 2.159, 2.173]}, "ωB97M-V_chemical_potential_less_that_with_no_outer_waters_kJ_per_mol": -28.4}], "the_first_cluster's_B3LYP-D4_atoms_Å": "Ru 0.000 0.000 0.000; O 0.010 -1.382 1.601; S -0.952 -2.530 1.739; O -0.776 -3.435 0.564; O -2.338 -2.014 1.769; O -0.609 -3.233 2.993; O 0.134 1.521 -1.546; O -0.252 -1.615 -1.393; O -2.143 0.167 0.203; O 0.301 1.583 1.433; O 2.136 -0.180 -0.198; H -0.566 -2.405 -0.896; H 1.041 2.144 1.118; H -0.660 2.120 -1.584; H -0.871 -1.446 -2.159; H 2.334 -0.582 -1.084; H -2.417 -0.570 0.805; H 0.884 2.099 -1.279; H 0.569 1.243 2.336; H -2.371 1.014 0.657; H 2.532 -0.803 0.467; O 2.325 2.545 -0.211; H 2.621 1.608 -0.204; H 3.115 3.093 -0.332; O -1.653 -0.967 -3.561; H -2.295 -0.312 -3.191; H -0.909 -0.430 -3.911; O -3.376 0.706 -2.230; H -3.041 1.626 -2.223; H -3.060 0.372 -1.361; O 1.780 -1.912 3.990; H 0.952 -2.377 3.753; H 2.318 -1.970 3.168; O 0.922 0.692 3.859; H 1.574 1.231 4.332; H 1.257 -0.241 3.918; O -2.044 3.099 -1.532; H -1.949 4.013 -1.837; H -2.181 3.145 -0.556; O 3.116 -2.021 1.525; H 2.741 -2.823 1.076; H 4.078 -2.142 1.519; O 2.228 -1.422 -2.610; H 1.380 -1.766 -2.254; H 1.921 -0.743 -3.248; O -2.165 2.699 1.171; H -2.588 3.116 1.936; H -1.240 2.477 1.437; O 0.711 0.488 -4.018; H 0.889 1.167 -4.685; H 0.530 0.973 -3.176; O 1.878 -4.126 0.327; H 2.130 -4.368 -0.577; H 0.919 -3.892 0.292; O 1.250 -5.374 2.835; H 1.640 -5.153 1.967; H 0.572 -4.675 2.950"}, {"species": "[Ru(SO₄)(OH)(H₂O)₄]⁻", "spin": "singlet", "spins_tried": ["singlet"], "coordination_number": 6, "shape": "octahedral", "opposite_each_other": ["H₂O and H₂O", "H₂O and OH", "H₂O and sulfuryl O of SO₄"], "bonds_to_the_centre": [{"donor": "sulfuryl O of SO₄", "B3LYP-D4_lengths_Å": [2.143], "ωB97M-V_bond_orders": [0.32]}, {"donor": "OH", "B3LYP-D4_lengths_Å": [2.076], "ωB97M-V_bond_orders": [0.44]}, {"donor": "H₂O", "B3LYP-D4_lengths_Å": [2.148, 2.158, 2.165, 2.215], "ωB97M-V_bond_orders": [0.29, 0.27, 0.26, 0.23]}], "ωB97M-V_charges_e": {"Ru": 0.88, "SO₄": -1.61, "H₂O, on average": 0.11, "OH": -0.7}, "most_positive_proton": {"on": "O", "ωB97M-V_charge_e": 0.432, "B3LYP-D4_bond_length_Å": 0.971}, "ωB97M-V_levels_eV": {"highest filled": -7.234, "lowest empty": 0.64}, "ωB97M-V_dipole_D": 20.03, "ωB97M-V_SMD_solvation_energy_kJ_per_mol": -423.8, "CCSD_T1_diagnostic": 0.0163, "B3LYP-D4_zero_point_energy_kJ_per_mol": 343.0, "symmetry_number": 1, "searched": {"relaxations by the learned potential": 440, "constitutions ranked by DFT": 34, "forms that DFT began to relax": 18}, "other_forms": [{"form": "[Ru(SO₄)(OH)(H₂O)₃]⁻", "spin": "singlet", "shape": "octahedral", "donors": {"sulfuryl O of SO₄": 2, "OH": 1, "H₂O": 3}, "free_energy_above_it_with_no_outer_waters_kJ_per_mol": {"ωB97M-V": 18.9, "PBE0-D3(BJ)": 21.4, "r²SCAN-D4": 14.2, "LC-ωPBE-D3(BJ)": 23.5}}], "B3LYP-D4_harmonic_wavenumbers_cm⁻¹": "47 59 85 101 106 114 122 128 141 154 158 174 184 237 252 264 331 356 360 377 401 427 445 455 473 538 544 573 595 614 632 637 645 679 756 926 932 964 989 1044 1127 1584 1589 1599 1606 3193 3242 3719 3729 3762 3786 3796 3798 3804", "B3LYP-D4_atoms_Å": "Ru 0.000 0.000 0.000; O 1.555 0.944 -1.132; S 2.115 0.290 -2.378; O 2.639 -1.056 -2.007; O 1.008 0.133 -3.365; O 3.182 1.143 -2.912; O -0.978 1.921 0.094; O 0.974 0.471 1.772; O -1.101 -0.471 -1.863; O 1.013 -1.892 -0.099; O -1.564 -0.846 1.235; H -1.943 1.865 0.189; H -0.420 -0.305 -2.571; H -1.308 -0.823 2.173; H 1.873 0.766 1.568; H 1.714 -1.748 -0.795; H -1.745 -1.783 1.050; H -0.675 2.394 0.889; H 1.494 -2.059 0.728; H -1.327 -1.410 -1.938", "its_clusters_with_outer_waters": [{"hydrogen_bonds_given_to_the_outer_waters": 7, "hydrogen_bonds_taken_from_them": 9, "ωB97M-V_charge_on_them_e": -0.21, "B3LYP-D4_bonds_to_the_centre_Å": {"sulfuryl O of SO₄": [2.139], "OH": [2.116], "H₂O": [2.155, 2.157, 2.163, 2.197]}, "ωB97M-V_chemical_potential_less_that_with_no_outer_waters_kJ_per_mol": -47.9}], "the_first_cluster's_B3LYP-D4_atoms_Å": "Ru 0.000 0.000 0.000; O 1.596 0.515 -1.328; S 1.855 -0.263 -2.601; O 2.028 -1.699 -2.252; O 0.673 -0.118 -3.489; O 3.073 0.285 -3.213; O -0.810 1.993 -0.228; O 1.160 0.738 1.609; O -1.261 -0.766 -1.628; O 0.814 -1.991 0.142; O -1.596 -0.510 1.357; H -1.741 2.006 0.098; H -0.736 -0.689 -2.457; H -1.264 -0.425 2.284; H 2.103 0.516 1.506; H 1.274 -2.085 -0.727; H -2.334 0.128 1.248; H -0.297 2.626 0.336; H 1.546 -2.090 0.815; H -1.415 -1.730 -1.467; O 2.908 -2.256 1.769; H 2.548 -2.294 2.689; H 3.345 -1.379 1.678; O 4.118 -2.909 -0.822; H 3.763 -2.861 0.084; H 3.450 -2.434 -1.360; O 0.965 3.253 1.337; H 1.099 2.254 1.565; H 0.778 3.720 2.163; O -0.041 -0.306 3.578; H -0.203 0.361 4.261; H 0.525 0.158 2.843; O -1.404 -3.343 -0.773; H -2.128 -3.451 -0.136; H -0.627 -3.071 -0.235; O -0.887 2.278 -3.001; H -0.807 2.283 -2.022; H -0.356 1.499 -3.265; O 1.673 -2.323 4.213; H 2.225 -2.051 4.961; H 1.032 -1.576 4.078; O 4.016 0.218 1.280; H 4.601 0.637 1.928; H 4.284 0.589 0.400; O 2.442 3.121 -1.033; H 2.057 2.234 -1.218; H 2.041 3.360 -0.172; O -3.380 1.435 0.445; H -3.560 1.293 -0.520; H -4.085 2.008 0.779; O 4.677 1.406 -1.115; H 4.262 0.921 -1.859; H 4.066 2.167 -0.996; O -3.370 0.895 -2.231; H -2.744 0.161 -2.027; H -2.763 1.554 -2.623"}], "notes_on_the_results": {"doubts": ["[Ru(SO₄)(H₂O)₅]: It has an imaginary wavenumber of 111i cm⁻¹, which was counted as real, so it may not be a minimum."]}, "run_times": ["a search by a learned potential (OrbMol-v2, with a cheap continuum), with single points by B3LYP-D4 in C-PCM water in PySCF (21 atoms): 315 s on 16 vCPUs (AMD EPYC).", "relaxation of the likeliest forms by B3LYP-D4 in C-PCM water, in PySCF, 4 runs (20 to 21 atoms): 205 to 902 s each on 8 vCPUs (AMD EPYC).", "a search by a learned potential (OrbMol-v2, with a cheap continuum), with single points and forces by B3LYP-D4 in C-PCM water in PySCF, 3 runs (21 to 23 atoms): 390 to 391 s each on 16 vCPUs (AMD EPYC).", "a search by a learned potential (OrbMol-v2, with a cheap continuum), with single points by B3LYP-D4 in C-PCM water in PySCF (3 atoms): 18 s on 8 vCPUs (AMD EPYC).", "relaxation of the likeliest forms by B3LYP-D4 in C-PCM water, in PySCF (3 atoms): 17 s on 4 vCPUs (AMD EPYC).", "vibrations by B3LYP-D4 in C-PCM water, in PySCF (3 atoms): 5 s on 4 vCPUs (AMD EPYC).", "def2-TZVPD single points in PySCF, in four functionals in SMD water, and in ωB97M-V also in C-PCM and a vacuum, 8 runs (3 to 21 atoms): 11 to 1,090 s each on 4 vCPUs (AMD EPYC, Intel Xeon).", "vibrations by B3LYP-D4 in C-PCM water, in PySCF, 3 runs (17 to 21 atoms): 399 to 608 s each on 16 vCPUs (AMD EPYC, Intel Xeon).", "a search of outer waters by a learned potential (OrbMol-v2, with a cheap continuum), 2 runs (56 to 57 atoms): 693 to 1,277 s each on 32 vCPUs (AMD EPYC, Intel Xeon).", "relaxation with outer waters by B3LYP-D4 in C-PCM water, in PySCF, 3 runs (56 to 57 atoms): 1,684 to 1,907 s each on 16 vCPUs (AMD EPYC).", "vibrations with outer waters by B3LYP-D4 in C-PCM water, in PySCF, 6 runs (56 to 57 atoms): 1,932 to 3,172 s each on 32 vCPUs (AMD EPYC, Intel Xeon).", "def2-TZVPD single points in PySCF, in three functionals in SMD water, 2 runs (56 to 57 atoms): 822 to 1,078 s each on 32 vCPUs (AMD EPYC).", "a search by a learned potential (OrbMol-v2, with a cheap continuum and a closed-shell stand-in for the centre), with single points and forces by B3LYP-D4 in C-PCM water in PySCF (20 atoms): 707 s on 16 vCPUs (AMD EPYC).", "a search of outer waters by a learned potential (OrbMol-v2, with a cheap continuum), with a closed-shell stand-in for the centre (56 atoms): 1,681 s on 32 vCPUs (AMD EPYC)."]}